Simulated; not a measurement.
{"formula": "Eu2BiS4", "space_group": "Pnma", "property": "Mössbauer parameters", "of": {"nucleus": "151Eu"}, "method": {"name": "r²SCAN", "program": "dft", "known_error": "In our tests its isomer shifts missed 26 measured ones by 1.3 mm/s on average, of a range of 14."}, "notes": ["The parameters are for atoms at rest. Velocities are for the γ ray of 21.54 keV. The coupling is eQVzz, for the ground level's tabulated quadrupole moment Q of +903 mb (Stone, IAEA, INDC(NDS)-0833, 2021). A site's number counts its element's sites in the structure's order.", "The isomer shift is against EuF₃, from the density at the nucleus by a straight line that is fitted to the measured shifts of 26 sites. It spreads the shifts of Eu(II) about half as widely again as they are measured. For Eu(III) it has held only in oxides and a fluoride. Beside Cl and Br, r²SCAN left that ion partly divalent, and its shift 4 mm/s too low. We haven't compared this nucleus's calculated couplings with measured ones.", "Spin–orbit coupling is left out, which can move the gradients at and beside Eu and Bi. In our tests it moved some heavy elements' by next to nothing, and Bi's in Bi₂Se₃ by over half.", "The gradients are those of the magnetic state, whose order, uneven filling of the orbitals or slight distortion can give a site a gradient or an asymmetry that the structure's symmetry forbids.", "In a metal, Eu that is really trivalent or of intermediate valence can come out too nearly divalent, with a shift that is several mm/s too low.", "The remaining notes are on the crystal's structure and ground state.", "r²SCAN can make the volume of a compound of divalent Eu 5% too small.", "r²SCAN can choose the wrong magnetic order in a metal."], "caution": "The crystal's structure or ground state is in some doubt; see the notes after the results.", "structure": {"cell": {"a": 11.64, "b": 4.043, "c": 14.549}, "sites": [["Eu", "4c", 0.1105, 0.25, 0.0983], ["Eu", "4c", 0.2704, 0.25, 0.3474], ["Bi", "4c", 0.0628, 0.25, 0.6073], ["S", "4c", 0.0197, 0.25, 0.2911], ["S", "4c", 0.06, 0.25, 0.9064], ["S", "4c", 0.2588, 0.25, 0.6997], ["S", "4c", 0.3268, 0.25, 0.9829]], "relaxed_in": "r²SCAN", "starting_structure": "a calculated one from the Materials Project"}, "values": {"sites": {"Eu1": {"isomer_shift_mm_per_s": -5.8, "quadrupole_coupling_mm_per_s": null}, "Eu2": {"isomer_shift_mm_per_s": -7.7, "quadrupole_coupling_mm_per_s": null}}, "mean_isomer_shift_mm_per_s": -6.8}, "ground_state": {"method": "r²SCAN", "program": "dft", "energy_above_hull_meV_per_atom": 0, "magnetic_order": "ferromagnetic"}, "notes_on_the_results": {"notes": ["At Eu1 the calculation gives a quadrupole coupling eQVzz of −6.35 mm/s, from Vzz = −5.05 at 57° to its shortest bond (to S) and η = 0.25, with Vzz in 10²¹ V/m².", "At Eu2 the calculation gives a quadrupole coupling eQVzz of +9.20 mm/s, from Vzz = +7.32 at 85° to its shortest bond (to S) and η = 0.31, with Vzz in 10²¹ V/m².", "No quadrupole coupling is given as a value, since the f shell isn't half full, and this calculation can't be relied on for which of its orbitals are filled.", "No hyperfine field is given, since in our tests at Eu and Gd its contact part was 3 to 8 times the whole measured field.", "The remaining notes are on the crystal's structure and ground state.", "The ground state's Fermi level lies about 0.2 eV below a gap of about 1.2 eV, with 4 holes between them for every 28 atoms. r²SCAN puts europium's filled 4f states too high, which often closes a gap, and then makes its magnetic order unreliable. In that functional the crystal's electrons nearly fill whole bands, so the real one may well be a semiconductor."]}, "run_times": {"this_property": ["r²SCAN single point with electric field gradients, 2 runs (28 atoms, spin-polarised): 3.1 min (84 k-points) and 5.0 min (162 k-points) on 16 vCPUs (AMD EPYC)."]}}